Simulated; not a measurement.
{"step": "MoO2Br* → MoO2* + Br*", "face": "Mo(110)", "about": "Part of a network of reactions for the thermal atomic layer deposition of Mo on itself. The slab was cut from the crystal at rev-vdW-DF2's lattice (a = 3.149 Å), and is 6.7 Å thick, with its lowest 50% of atoms held. In rev-vdW-DF2's tests of this slab with Cl, CO and an adatom, a finer k-mesh than the energies' moved an energy of adsorption by up to 0.03 eV (1.5%), a wider cell (where the site was the same) by 0.02 eV (0.8%), and more held layers by 0.02 eV (0.9%), where the percentages are of those energies' mean size. ", "method": "Plane-wave PAW DFT in our DFT code. rev-vdW-DF2 made the structures and vibrations, from starts that learned potentials proposed, and r²SCAN+rVV10, optB88-vdW and RPBE are single points on those structures. optB88-vdW is close kin to rev-vdW-DF2, so their agreement shows little, and RPBE has no dispersion, so it binds large fragments too weakly. A star marks what is adsorbed. Each fragment is alone in its cell on a clean face, where a film that grows is crowded and rough. Energies are electronic, with no zero-point energy unless they say so. The slab is Mo64, with its lowest 32 atoms held, in a cell of 1.12 nm² by 22.5 Å, with a dipole correction. Its k-mesh is 2×2 shifted for structures and 3×3 for energies, which are extrapolated from a Gaussian smearing of 0.2 eV. Each energy had a search for lower electronic states. rev-vdW-DF2's also tested for a magnet, and the other methods have spin only where it found one. Wavenumbers are with the slab held still, so by the reduced mass the stretch of a bond to one of its atoms is too low, by up to about half where that atom is much the lighter. Reactants and products are each at their lowest found, and apart, from runs that aren't among those timed here. Atoms count as bonded within 1.22 times the sum of their covalent radii plus 0.1 Å, and hollows of different stacking aren't told apart.", "search": "The learned potential PET-MAD began 18 scans and 40 guesses with the bonds half made, and refined the lowest, which it also tried at 24 other places. Another learned potential climbed from 32 copies of the lowest tops. DFT tried 3 of the lowest paths, and a lower one may exist. Moves between sites and conformers are taken to be faster than the step. One calculator jumped between all these structures, which is the likely cause of any warning on its trajectory's energy.", "known_errors": ["Against 15 barriers of small molecules on Ru, Rh, Ir and NiAl, derived from measurements (three are those of functionals that match molecular beams, one of them RPBE), the mean absolute error was 0.41 eV (46% of the mean size) in rev-vdW-DF2, 0.50 (55%) in r²SCAN+rVV10, 0.35 (39%) in optB88-vdW and 0.16 (18%) in RPBE. On average rev-vdW-DF2 put the 7 from the gas 0.56 eV (77%) too low, the 5 splittings on the surface 0.29 eV (31%) too low and the 3 recombinations 0.28 eV (22%) too high. In rev-vdW-DF2, 29 differences between them of over 0.2 eV (0.87 on average) were 58% off, and 86% had the right sign. So rev-vdW-DF2 missed our pass mark (0.2 eV and 25%, with differences under 50% off and 85% right in sign). RPBE met it. Trends between faces are barely tested. No measured case had a halogen, a precursor or a large ligand, or was on Mo or a silicide.", "In all 26 whole reactions that were checked against tabulated enthalpies (of metal halides, carbonyls and RuO₄), all four methods put the way from the gaseous precursor to the film too far uphill, by a mean 1.6 to 1.9 eV a molecule (47% to 57% of the mean size). Their spread doesn't show this error, and how it's shared among the steps is unknown.", "A random 162 steps were searched again on PET-MAD alone, about three times as hard and from another seed. In rev-vdW-DF2 its top was over 0.1 eV lower (about 14% of a typical barrier) in 24, and that much higher in 11. Only 10 of the lower ones were converged saddles that lead to the products, and those were at most 0.5 eV lower.", "As a test of the program alone, VASP made r²SCAN+rVV10 single points on the same structures for 1099 steps of smaller fragments without spin. Its barriers differed from our DFT code's by a mean 0.004 eV (0.6% of their mean size), and by at most 0.03."], "outcome": "The top is a saddle that was converged on DFT's forces, with a negative curvature along its mode. DFT relaxations from its two sides gave the structures before and after it. Those could stop at 0.05 eV/Å, so either may be a shelf and no true minimum.", "reaction_energy_eV": {"rev-vdW-DF2": -0.55, "r²SCAN+rVV10": -0.54, "optB88-vdW": -0.51, "RPBE": -0.45, "range": "0.10 eV, 20% of their mean size (0.04 eV without RPBE)", "signs": "agree"}, "in_rev-vdW-DF2": {"apart": {"MoO2Br*": "Mo to 4 Mo; Br to 1 Mo; O to 3 Mo (×2)", "MoO2*": "Mo to 4 Mo; O to 3 Mo (×2)", "Br*": "Br to 3 Mo"}, "along_the_path": {"before": {"eV_against_the_top_on_the_structures_mesh": -0.02, "parting_Mo1–Br2_Å": 2.92, "bonded": "Mo to 4 Mo; Br to 2 Mo; O to 3 Mo; O to 1 Mo"}, "top": {"eV_against_the_top_on_the_structures_mesh": 0.0, "parting_Mo1–Br2_Å": 3.32, "bonded": "Mo to 4 Mo; Br to 2 Mo; O to 3 Mo; O to 1 Mo"}, "after": {"eV_against_the_top_on_the_structures_mesh": -0.24, "parting_Mo1–Br2_Å": 4.25, "bonded": "Mo to 4 Mo; Br to 3 Mo; O to 3 Mo; O to 1 Mo"}}, "at_the_top": {"bonds_to_the_slab_Å": {"Mo1–Mo(s)": [2.41, 2.49, 2.89, 3.29], "Br2–Mo(s)": [2.66, 2.69], "O3–Mo(s)": [2.13, 2.15, 2.16], "O4–Mo(s)": [1.97]}, "own_bonds_Å": {"Mo1–O3": 2.12, "Mo1–O4": 1.88}, "bader_charge_e": -1.79, "bader_charges_e": {"Mo1": 0.85, "Br2": -0.52, "O3": -1.13, "O4": -0.99}, "work_function_eV": {"clean": 4.84, "with_it": 4.7}, "d_band_centre_of_the_bonded_atoms_when_clean_eV": -0.21, "largest_move_of_a_slab_atom_Å": 0.33, "wavenumbers_cm-1": "39i 82 99 118 149 154 223 324 384 408 428 607", "structure_Å": "Mo1 0.00 0.00 1.92; Br2 1.81 2.75 2.38; O3 -1.09 1.74 1.39; O4 -0.26 -1.84 2.20; Mo(s) -0.52 -2.35 0.32; Mo(s) -1.56 0.18 0.00; Mo(s) 0.35 2.76 0.16; Mo(s) 1.38 0.13 -0.05; Mo(s) 3.13 2.68 0.04; Mo(s) -2.41 2.75 0.07"}}, "run_times": ["a search for a fragment's poses with the learned potential PET-MAD (68 atoms): 304 s on 16 vCPUs (AMD EPYC).", "a search for a step's saddles with the learned potential PET-MAD (68 atoms): 612 s on 16 vCPUs (AMD EPYC).", "rev-vdW-DF2 search for a saddle and its ends in our DFT code, with the learned potential PET-MAD choosing the steps (68 atoms): 902 s on 16 vCPUs (AMD EPYC).", "rev-vdW-DF2 relaxation of a slab in our DFT code (64 atoms): 29 s on 16 vCPUs (AMD EPYC).", "rev-vdW-DF2 single point on a slab in our DFT code, with a search for lower electronic states, 3 runs (64 to 68 atoms): 19 to 242 s each on 16 vCPUs (AMD EPYC).", "r²SCAN+rVV10 single point on a slab in our DFT code, with a search for lower electronic states, 2 runs (64 to 68 atoms): 123 to 129 s each on 16 vCPUs (AMD EPYC).", "optB88-vdW single point on a slab in our DFT code, with a search for lower electronic states, 2 runs (64 to 68 atoms): 37 to 49 s each on 16 vCPUs (AMD EPYC).", "RPBE single point on a slab in our DFT code, with a search for lower electronic states, 2 runs (64 to 68 atoms): 32 to 40 s each on 16 vCPUs (AMD EPYC).", "searches for saddles and their ends with a learned potential, and not DFT (68 atoms): 19 s on one shared H100.", "rev-vdW-DF2 force constants of an adsorbate by finite differences in our DFT code (68 atoms): 384 s on 16 vCPUs (AMD EPYC)."]}